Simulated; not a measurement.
{"formula": "C34H18O20Sr5", "space_group": "P-1", "property": "vacancy", "of": {"defect": "O vacancy", "site": ["O", "2i", 0.2736, 0.0406, 0.848], "charge": 0}, "method": {"name": "r²SCAN+rVV10 supercell, relaxed in a fixed cell", "program": "dft", "known_error": "In 25 pure metals the vacancy's energy was 0.3 eV from the measured one on average and up to 1.1 eV off, and O's in twelve oxides 0.8 eV and up to 1.9; no alloy or metallic compound was checked, and of magnetic compounds only two oxides, whose O vacancies were 0.3 and 0.9 eV too high."}, "notes": ["It is in a supercell of 154 atoms that repeats every 10.8 Å.", "In the compound the chemical potential of O is at most its element's, and wherever it is lower, the vacancy costs less by as much.", "Only the neutral defect was calculated, though in a crystal with a gap a charged one may cost less.", "An element's sites are numbered in the order in which the structure lists them.", "The remaining notes are on the crystal's structure and ground state.", "The gap in r²SCAN+rVV10 is typically 20 to 30% too narrow, by our tests."], "values": {"formation_energy_with_its_atom_put_in_its_element_eV": 5.01, "the_same_with_no_atom_moved_eV": 5.25, "element_as": "O₂ molecules", "change_of_net_moment_muB": 0.0}, "structure": {"cell": {"a": 6.954, "b": 10.148, "c": 12.322, "alpha": 91.33, "beta": 89.66, "gamma": 104.2}, "sites": [["Sr", "1a", 0, 0, 0], ["Sr", "2i", 0.1247, 0.3787, 0.1169], ["Sr", "2i", 0.4315, 0.7898, 0.0553], ["H", "2i", -0.0242, 0.1832, 0.6701], ["H", "2i", 0.0758, 0.3114, 0.4973], ["H", "2i", 0.1111, 0.8757, 0.6317], ["H", "2i", 0.1901, 0.1529, 0.3756], ["H", "2i", 0.2644, 0.8266, 0.4574], ["H", "2i", 0.3052, 0.5359, 0.5063], ["H", "2i", 0.3699, 0.6419, 0.3557], ["H", "2i", 0.4303, 0.641, 0.6842], ["H", "2i", 0.3846, 0.1855, 0.5471], ["C", "2i", 0.0724, 0.285, 0.6711], ["C", "2i", 0.0831, 0.2616, 0.8699], ["C", "2i", 0.1298, 0.3547, 0.5759], ["C", "2i", 0.1406, 0.344, 0.7714], ["C", "2i", 0.2594, 0.4827, 0.5807], ["C", "2i", 0.2649, 0.8706, 0.6285], ["C", "2i", 0.2681, 0.4745, 0.7765], ["C", "2i", 0.2797, 0.92, 0.8279], ["C", "2i", 0.2963, 0.5719, 0.2898], ["C", "2i", 0.31, 0.1015, 0.1758], ["C", "2i", 0.3273, 0.5507, 0.8817], ["C", "2i", 0.3288, 0.5417, 0.6803], ["C", "2i", 0.3508, 0.8426, 0.5315], ["C", "2i", 0.3418, 0.1439, 0.3763], ["C", "2i", 0.3757, 0.892, 0.7238], ["C", "2i", 0.4262, 0.1151, 0.2782], ["C", "2i", 0.4519, 0.1642, 0.4712], ["O", "2i", 0.0888, 0.8146, 0.1245], ["O", "2i", 0.1521, 0.1408, 0.1759], ["O", "2i", 0.1918, 0.5473, 0.9528], ["O", "2i", 0.1948, 0.457, 0.3138], ["O", "2i", 0.205, 0.8214, 0.8887], ["O", "2i", 0.2115, 0.2677, 0.9442], ["O", "2i", 0.2736, 0.0406, 0.848], ["O", "2i", 0.3235, 0.6153, 0.1938], ["O", "2i", 0.3738, 0.0515, 0.091], ["O", "2i", 0.5008, 0.6222, 0.8942]], "relaxed_in": "r²SCAN+rVV10", "starting_structure": "a measured one from the Crystallography Open Database"}, "ground_state": {"method": "r²SCAN+rVV10", "program": "dft", "energy_above_hull_meV_per_atom": 165, "magnetic_order": "none"}, "notes_on_the_results": {"notes": ["Of the sites that DFT relaxed, the cheapest is O7.", "Relaxing moves the nearest atom, C, by 0.21 Å inwards. The only distance that shortens by 0.4 Å or more, to under 3.6 Å, is C–O, from 3.91 to 3.50 Å.", "The crystal's gap in r²SCAN+rVV10 is 3.79 eV, and the vacancy leaves 2.0 electrons in it, about 1.9 eV above the valence band.", "A learned potential (PET-OMat) gave DFT its first guesses, and found no other low minimum by pushing the atoms around this vacancy. DFT also started from the undistorted crystal, and that gave the form that counts. Also relaxed: O5 from the undistorted crystal, 0.19 eV higher (its largest move is H's 0.22 Å and its highest filled level lies about 2.1 eV above the valence band); O3 from the undistorted crystal, 0.26 eV higher (its largest move is O's 0.24 Å and its highest filled level lies about 2.1 eV above the valence band); O7 from its first guess, 0.29 eV higher (its largest move is C's 0.74 Å, its shortest new contact is C–O at 1.43 Å and its highest filled level lies about 3.1 eV above the valence band); O5 from its first guess, 0.35 eV higher; O3 from its first guess, 0.35 eV higher. Further sites were relaxed only with that potential, which can't rule out O6, O2, O1 and 4 more."]}, "run_times": {"this_property": ["Choice of a supercell: 2 s on 16 vCPUs (AMD EPYC).", "The learned potential PET-OMat, relaxations of a supercell with a vacancy (153 atoms, 10 defect positions): 13 min on 16 vCPUs (AMD EPYC).", "r²SCAN+rVV10 relaxation in a fixed cell, 8 runs (4 k-points): from 40 s (153 atoms, 9 steps) to 97 s (153 atoms, 14 steps) on 16 vCPUs, summing to 7.8 min.", "r²SCAN+rVV10 single point, 20 runs: from 10 s (77 atoms, 8 k-points) to 2.0 min (153 atoms, 4 k-points, spin-polarised) on 16 vCPUs, summing to 14 min.", "Together these used 9.3 vCPU-hours.", "Its runs, timed or not, include those on the perfect crystal, but not any shared ones behind its element's energy."]}}